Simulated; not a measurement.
{"formula": "Pd6Au2In", "space_group": "C2/m", "property": "electric field gradients and quadrupole couplings", "method": {"name": "r²SCAN", "program": "our DFT code", "known_error": "These runs use's own PAW data, which differ from the ground state's."}, "notes": ["The gradients are for atoms at rest. Vzz is the tensor's principal value of largest size. A coupling is the size of eQVzz/h, for the isotope's tabulated quadrupole moment Q (Stone, IAEA, INDC(NDS)-0833, 2021). A site's number counts its element's sites in the structure's order.", "Spin–orbit coupling is left out, which can move the gradients at and beside Au and In. In our tests it moved some heavy elements' by next to nothing, and Bi's in Bi₂Se₃ by over half."], "caution": "Some of these results are doubtful; see the notes after them.", "structure": {"cell": {"a": 8.713, "b": 4.082, "c": 8.372, "beta": 105.41}, "sites": [["Pd", "4i", 0.0054, 0, 0.3356], ["Pd", "4i", 0.3365, 0, 0.4442], ["Pd", "4i", 0.3384, 0, 0.1108], ["Au", "4i", 0.3243, 0, 0.7694], ["In", "2a", 0, 0, 0]], "relaxed_in": "r²SCAN", "starting_structure": "a calculated one from the Alexandria database"}, "values": {"sites": {"Pd1": {"Vzz_1e21_V_per_m2": 3.13, "asymmetry": 0.24, "isotope": "105Pd", "quadrupole_coupling_size_MHz": 50.0, "highest_NQR_line_MHz": 14.8}, "Pd2": {"Vzz_1e21_V_per_m2": -1.96, "asymmetry": 0.55, "isotope": "105Pd", "quadrupole_coupling_size_MHz": 31.2, "highest_NQR_line_MHz": 8.89}, "Pd3": {"Vzz_1e21_V_per_m2": 3.57, "asymmetry": 0.55, "isotope": "105Pd", "quadrupole_coupling_size_MHz": 57.0, "highest_NQR_line_MHz": 16.2}, "Au": {"Vzz_1e21_V_per_m2": -4.96, "asymmetry": 0.03, "Vzz_axis": "at 42° to its shortest bond (to Pd)", "isotope": "197Au", "quadrupole_coupling_size_MHz": 65.7, "highest_NQR_line_MHz": 32.8}, "In": {"Vzz_1e21_V_per_m2": -4.05, "asymmetry": 0.53, "isotope": "115In", "quadrupole_coupling_size_MHz": 75.6, "highest_NQR_line_MHz": 12.3}}}, "ground_state": {"method": "r²SCAN", "program": "our DFT code", "energy_above_hull_meV_per_atom": 22, "magnetic_order": "none"}, "notes_on_the_results": {"notes": ["By Löwdin's projections in our DFT code, Au's d orbitals hold 9.70 electrons, and dxy + dx²−y² − (dxz + dyz)/2 − dz² is −0.01, with z along the axis of Vzz. These counts move charge from anions to cations, so they compare only between sites with like neighbours, and to about 0.03 electron. A positive imbalance makes Vzz more positive, but uneven p orbitals, which aren't counted, often outweigh it.", "The gradient at Pd1, Pd2 and Pd3 is what is left of large parts that cancel. In our repeats of gradients over 0.3 × 10²¹ V/m² that passed our other checks, our DFT code's and VASP's sizes differed by over a quarter at 3 of 36 sites of Pd.", "The gradient at Au is less sure than the known error says. Those of linear gold(I) were 11 to 38% too small, and those of square-planar gold(III) up to 1.9 mm/s off, most of all where the measured one is near zero.", "At Pd1, Pd2, Pd3 and In, a coarser mesh of k-points may change the gradient by up to a quarter, or by 0.04 × 10²¹ V/m² where it is small."]}, "run_times": {"this_property": ["Our DFT code, r²SCAN single point with electric field gradients (9 atoms, 2,800 k-points): 68 s on 16 vCPUs (Intel Xeon).", "Our DFT code, r²SCAN single point with electric field gradients on a coarser k-mesh as a check (9 atoms, 1,296 k-points): 1.9 min on 4 vCPUs (Intel Xeon).", "Our DFT code, r²SCAN single point (9 atoms, 576 k-points): 17 s on 16 vCPUs (AMD EPYC).", "Together these used 30 vCPU-minutes."]}}